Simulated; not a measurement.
{"formula": "Zr5BiAs2", "space_group": "I4/mcm", "property": "optical response and colour of a metal", "method": {"name": "r²SCAN", "program": "dft", "known_error": "In our tests on 21 metals, its reflectance near 633 nm missed the measured one by 4 percentage points in the median, but by 19 to 28 in copper, TiN and AuAl₂, and in an earlier test by 38 in VN."}, "notes": ["The spectrum is that of independent particles, without local fields or spin–orbit coupling. The free electrons' damping isn't calculated, but taken as 0.1 eV. The transitions between bands are smeared by 0.1 eV, and their lifetimes, which would smooth peaks and dips, are left out.", "A reflectance is a flat surface's at normal incidence, and the colour is that of its mirror reflection in daylight. They and ε are means over polarisations. The film is free-standing and has that mean ε, and the sunlight is AM1.5G. The sphere is far smaller than the wavelength, and a value for a range is a mean over photon energy.", "The lowest plasmon is taken as the first energy at which ε₁ rises through zero with an ε₂ under 2, or under 5 if that zero is sharp. The strongest peak of energy loss can lie far higher. Over 8 eV ε₁ often grazes zero, so the plasmon can be many eV wide, and another zero could have counted. Its energy hasn't been tested against measurement."], "values": {"unscreened_plasma_energy_of_free_electrons_eV": 2.12, "least_unscreened_plasma_energy_over_polarisations_eV": 1.96, "polarisation_of_plasmon_and_onset": "along c", "lowest_plasmon_eV": 17.75, "interband_onset_eV": null, "reflectance_percent": {"450 nm": 42, "550 nm": 45, "633 nm": 52, "650 nm": 53}, "permittivity_at_633_nm": {"ε1": -0.76, "ε2": 17}, "interband_ε2": {"0.5 eV": 66, "0.75 eV": 48, "1 eV": 41, "1.25 eV": 30, "1.5 eV": 24, "2 eV": 16, "3 eV": 11, "5 eV": 11}, "plasmonic_quality_−ε1/ε2_at_633_nm": 0.04, "colour_CIELAB": {"L*": 74, "a*": 3, "b*": 5, "C*": 6}, "sunlight_absorbed_by_an_opaque_piece_percent": 46, "daylight_through_a_10_nm_film_percent": 31, "width_of_hyperbolic_range_eV": 0.0, "absorption_of_a_small_sphere_in_water_um2_per_um3": {"400 to 700 nm": 16, "700 to 1350 nm": 5.3}, "mean_interband_ε2_from_800_to_2500_nm": 40}, "structure": {"cell": {"a": 7.206, "c": 12.831}, "sites": [["Zr", "4c", 0, 0, 0], ["Zr", "16l", 0.1543, 0.6543, 0.1436], ["Bi", "4a", 0, 0, 0.25], ["As", "8h", 0.3538, 0.8538, 0]], "relaxed_in": "r²SCAN", "starting_structure": "a guess, made by putting other elements into another crystal's structure, and relaxing or resizing it with learned potentials"}, "ground_state": {"method": "r²SCAN", "program": "dft", "energy_above_hull_meV_per_atom": 0, "magnetic_order": "none"}, "notes_on_the_results": {"notes": ["The free electrons' plasma energy is 2.12 eV (2.0 across c and 2.4 along c). The plasmon is given for light polarised along c, where the crystal conducts best. That polarisation's ε₁ first rises through zero at 0.80 eV, but with an ε₂ of 38 that is too damped to count as a plasmon. The lowest zero that is sharp, or has little loss, is the plasmon at 17.75 eV.", "For light polarised along c, the ε₂ of the transitions between bands is already over 1 at 0.3 eV, the lowest energy that is looked at, so no onset is given. A clear window, in which it stays under 1 just above the plasmon, is looked for only where the plasmon lies under 5 eV.", "At 633 nm, by axis, ε is −1.6 + 17i across c and 0.89 + 18i along c.", "The absorption of a small sphere of it in water has no strong, clear peak between 0.5 and 5 eV, but rises to 39 μm² per μm³ by 5 eV. The sphere's plasmon needs ε₁ near −3.5 and a small ε₂.", "From 1.18 eV to 2.11 eV, ε₁ is negative for one polarisation and positive for another, and that is the widest of several such stretches. But to count as hyperbolic it has to be larger in size than ε₂ in both, and no such range is 0.05 eV wide. Within that stretch it comes nearest at 1.71 eV, where ε is −2.9 + 21i across c and 3.1 + 22i along c."]}, "run_times": {"this_property": ["r²SCAN single point with independent-particle optics (16 atoms, 200 k-points, 100-point k-mesh for the optics, 252 bands, k·p interpolation between the k-points): 2.4 min on 4 vCPUs (AMD EPYC)."]}}